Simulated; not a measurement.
{"guest": "Ag", "face": "W(110)", "about": "Ag in place of W, from the face inwards. That bears on whether it gathers at the face of a growing film of W, or is buried in it.", "method": "Plane-wave PAW DFT in VASP 6.6.1, with its usual datasets at 450 eV. rev-vdW-DF2 made the structures, from the proposals of the learned potential PET-MAD. RPBE, BEEF-vdW and r²SCAN+rVV10 are single points on those, with all lengths scaled to each one's own lattice. The face is an ideal one, in a small cell with no other defect, and energies are electronic unless they say otherwise. The slab is W48, 11.1 Å thick with its lowest 16 atoms held, in a cell of 0.57 nm² by 24.7 Å. Its k-mesh is 3×3 for structures and 5×5 for energies, which are extrapolated from a Gaussian smearing of 0.2 eV, and have a dipole correction. The slab's runs have no spin, and each state was tested for a magnet from one start in rev-vdW-DF2. Against rev-vdW-DF2's, lengths are +0.8% in RPBE, +0.5% in BEEF-vdW, -0.1% in r²SCAN+rVV10. The guest is counted from solid Ag, and the atom that it replaces from solid W.", "search": "One W atom was replaced in each of 3 of its planes. At each site, PET-MAD relaxed 32 starts up to 1.5 Å off the site, and DFT the lowest one or two that stayed within 2.4 Å of it and left the other atoms on theirs. Any structure in which whole planes of the film had slid was set aside, even if lower, since these values are for the unfaulted film. The guest may be lower between the atoms, on top of the face, or where a neighbour has filled the site, none of which is sought here, and nor is any barrier.", "known_errors": ["Our check against measurements, mostly quoted ones, had only lone atoms in pure metals, with no halogen and only two on a lattice site. It added the interstitials' zero-point energies. For the deepest H's energy against the enthalpy of solution in the bulk, in 14 cases (H), rev-vdW-DF2 was off by a mean 0.11 eV (24% of their mean size), and by 21% in the changes between them, which met our mark. The first figure is 42% in RPBE, 52% in BEEF-vdW and 23% in r²SCAN+rVV10. For the face's state against the deepest, beside the enthalpy of segregation, in 15 cases (C, S, Si and H), rev-vdW-DF2 was off by a mean 0.29 eV (23% of their mean size), and by 56% in the changes between them, which missed our mark. The first figure is 25% in RPBE, 25% in BEEF-vdW and 30% in r²SCAN+rVV10. Those on a lattice site were off by 0.70 eV (50%) and 0.75 eV (79%), against measurements that we had marked beforehand as weak.", "In random samples, the differences between a case's states and tops moved by a mean 0.01 eV (1% of their mean size) and at most 0.10 eV, in 174 cases, with two more k-points each way in rev-vdW-DF2. Lone atoms' formation energies then moved by a mean 0.01 eV (1% of their mean size) and at most 0.14 eV, in 171 cases. The Bader charges' grid wasn't tested.", "Our DFT code, a second code with its own datasets, differed on the energies between states and tops by a mean 0.02 eV (1% of their mean size) and at most 0.14 eV, in 122 cases, and in r²SCAN+rVV10 by a mean 0.02 eV (1% of their mean size) and at most 0.15 eV, in 122 cases. It didn't repeat the formation energies.", "On lattice sites, a larger slab moved those differences in rev-vdW-DF2 by a mean 0.11 eV (13% of their mean size) and at most 0.53 eV, in 18 cases, and the formation energies by a mean 0.09 eV (5% of their mean size) and at most 0.59 eV, in 20 cases.", "Between the atoms, a larger slab moved those differences in rev-vdW-DF2 by a mean 0.08 eV (4% of their mean size) and at most 0.37 eV, in 9 cases, and the formation energies by a mean 0.05 eV (4% of their mean size) and at most 0.20 eV, in 9 cases.", "With three times the starts, on the same potential, 1 of 119 states and 1 of 15 tops were new or over 0.05 eV lower."], "sites": [{"site_under_the_outermost_atoms_Å": 0.0, "the_guest_lies": "in the site", "formation_energy_eV": {"rev-vdW-DF2": 0.46, "RPBE": 0.5, "BEEF-vdW": 0.52, "r²SCAN+rVV10": 0.68, "range": "0.22 eV, 41% of their mean size", "signs": "agree"}, "energy_over_that_at_4.4_Å_eV": {"rev-vdW-DF2": -1.92, "RPBE": -2.0, "BEEF-vdW": -2.08, "r²SCAN+rVV10": -1.95, "range": "0.16 eV, 8% of their mean size", "signs": "agree"}, "in_rev-vdW-DF2": {"move_off_the_site_Å": 0.48, "height_over_the_clean_face's_outermost_atoms_Å": 0.48, "nearest_neighbours_Å": {"W": [2.86, 2.87, 2.87, 2.87, 3.07, 3.07, 3.17, 3.17, 3.45, 3.45]}, "bader_charge_e": -0.41, "largest_move_of_a_film_atom_Å": 0.08, "it_and_its_neighbours_Å": "Ag 0.00 0.00 0.48; W 2.65 0.95 -0.04; W -0.02 -2.82 -0.04; W 0.01 2.82 -0.04; W -2.65 -0.95 -0.04; W 1.28 -0.91 -2.16; W -1.28 0.91 -2.16; W 2.56 -1.81 0.00; W -2.56 1.81 0.00; W 1.28 1.82 -2.17; W -1.28 -1.82 -2.17"}}, {"site_under_the_outermost_atoms_Å": 2.2, "the_guest_lies": "in the site", "formation_energy_eV": {"rev-vdW-DF2": 2.37, "RPBE": 2.51, "BEEF-vdW": 2.59, "r²SCAN+rVV10": 2.62, "range": "0.25 eV, 10% of their mean size", "signs": "agree"}, "energy_over_that_at_4.4_Å_eV": {"rev-vdW-DF2": -0.01, "RPBE": 0.01, "BEEF-vdW": -0.01, "r²SCAN+rVV10": -0.01, "range": "0.02 eV, of values near zero", "signs": "too near zero to tell"}, "in_rev-vdW-DF2": {"move_off_the_site_Å": 0.02, "height_over_the_clean_face's_outermost_atoms_Å": -2.19, "nearest_neighbours_Å": {"W": [2.78, 2.78, 2.78, 2.78, 2.78, 2.78, 2.82, 2.82, 3.08, 3.08, 3.13, 3.14, 3.14, 3.14]}, "bader_charge_e": -0.47, "largest_move_of_a_film_atom_Å": 0.12, "it_and_its_neighbours_Å": "Ag 0.00 0.00 -2.19; W 1.31 -0.93 -4.45; W -1.31 0.93 -4.45; W 2.62 0.93 -2.15; W 0.01 2.78 -2.15; W -0.01 -2.78 -2.15; W -2.62 -0.93 -2.15; W -1.38 0.98 0.07; W 1.38 -0.98 0.07; W 1.28 1.81 -0.05; W -1.28 -1.81 -0.05; W 2.56 -1.81 -2.16; W -2.56 1.81 -2.16; W 1.29 1.82 -4.40; W -1.29 -1.82 -4.40"}}, {"site_under_the_outermost_atoms_Å": 4.4, "the_guest_lies": "in the site", "formation_energy_eV": {"rev-vdW-DF2": 2.38, "RPBE": 2.5, "BEEF-vdW": 2.6, "r²SCAN+rVV10": 2.63, "range": "0.25 eV, 10% of their mean size", "signs": "agree"}, "in_rev-vdW-DF2": {"move_off_the_site_Å": 0.01, "height_over_the_clean_face's_outermost_atoms_Å": -4.43, "nearest_neighbours_Å": {"W": [2.78, 2.78, 2.79, 2.79, 2.79, 2.79, 2.8, 2.8, 3.14, 3.14, 3.14, 3.14, 3.16, 3.16]}, "bader_charge_e": -0.5, "largest_move_of_a_film_atom_Å": 0.04, "it_and_its_neighbours_Å": "Ag 0.00 0.00 -4.43; W 1.32 -0.93 -6.69; W -1.32 0.93 -6.69; W 2.62 0.94 -4.41; W 0.01 2.79 -4.41; W -0.01 -2.79 -4.41; W -2.62 -0.94 -4.41; W 1.31 -0.93 -2.13; W -1.31 0.93 -2.13; W 1.28 1.82 -6.64; W -1.28 -1.82 -6.64; W 2.57 -1.81 -4.42; W -2.57 1.81 -4.42; W 1.28 1.82 -2.18; W -1.29 -1.82 -2.18"}}], "run_times": ["rev-vdW-DF2 single points on a crystal at several volumes in VASP, 2 runs (1 atoms): 347 to 403 s each on 16 vCPUs (AMD EPYC).", "RPBE single points on a crystal at several volumes in VASP, 2 runs (1 atoms): 21 to 27 s each on 16 vCPUs (AMD EPYC).", "BEEF-vdW single points on a crystal at several volumes in VASP, 2 runs (1 atoms): 228 to 414 s each on 16 vCPUs (AMD EPYC, Intel Xeon).", "r²SCAN+rVV10 single points on a crystal at several volumes in VASP, 2 runs (1 atoms): 94 to 118 s each on 16 vCPUs (AMD EPYC).", "a search with the learned potential PET-MAD, 4 runs (48 atoms): 25 to 45 s each on 16 vCPUs (AMD EPYC).", "rev-vdW-DF2 relaxation of a slab in VASP, with the learned potential PET-MAD choosing the steps, 5 runs (48 atoms): 717 to 1,118 s each on 16 vCPUs (AMD EPYC, Intel Xeon).", "rev-vdW-DF2 single point on a slab in VASP, with Bader's charges by critic2, 4 runs (48 atoms): 610 to 894 s each on 16 vCPUs (AMD EPYC, Intel Xeon).", "RPBE, BEEF-vdW and r²SCAN+rVV10 single points on a slab in VASP, 4 runs (48 atoms): 2,260 to 4,702 s each on 16 vCPUs (AMD EPYC).", "rev-vdW-DF2 test for spin in VASP, 4 runs (48 atoms): 1,117 to 11,247 s each on 16 vCPUs (AMD EPYC, Intel Xeon)."]}